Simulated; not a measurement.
{"formula": "Ag12ZnAl3", "space_group": "P4/mmm", "property": "electric field gradients and quadrupole couplings", "method": {"name": "r²SCAN", "program": "dft", "known_error": "In our tests on 74 crystals, 83 quadrupole couplings of various elements lay typically 10% from the measured ones, and within 25% four times in five, though small ones can be far off."}, "caution": "Some of these results are doubtful; see the notes after them.", "structure": {"cell": {"a": 4.067, "c": 16.072}, "sites": [["Ag", "1a", 0, 0, 0], ["Ag", "1b", 0, 0, 0.5], ["Ag", "2g", 0, 0, 0.2491], ["Ag", "4i", 0, 0.5, 0.1245], ["Ag", "4i", 0, 0.5, 0.3745], ["Zn", "1c", 0.5, 0.5, 0], ["Al", "1d", 0.5, 0.5, 0.5], ["Al", "2h", 0.5, 0.5, 0.249]], "relaxed_in": "r²SCAN", "starting_structure": "a calculated one from the Alexandria database"}, "values": {"sites": null}, "ground_state": {"method": "r²SCAN", "program": "dft", "energy_above_hull_meV_per_atom": 43, "magnetic_order": "none"}, "notes_on_the_results": {"notes": ["The gradients are for atoms at rest. Vzz is the tensor's principal value of largest size, in 10²¹ V/m², and η its asymmetry. C_Q is the size of eQVzz/h, for ²⁷Al, which has spin 5/2 and Q = +146.6 mb (Stone, IAEA, INDC(NDS)-0833, 2021). A site's number counts its element's sites in the structure's order. None is given as a value, since a gradient at Al didn't settle.", "The gradient at Al1 didn't settle, since its Vzz of about +0.03 changes by 0.05 on a coarser mesh of k-points.", "At Al2, Vzz = +0.028 along c and η = 0, so ²⁷Al has C_Q = 0.101 MHz and its highest NQR line at 0.030 MHz. A coarser mesh of k-points changes it by 58%.", "By Löwdin's projections, Al2's p orbital along the axis of Vzz holds 0.92 electrons, and the two across it 0.90 each on average. These counts move charge from anions to cations, so they compare only between sites with like neighbours, and to about 0.03 electron. In our tests an imbalance of under 0.2 electron followed the gradient poorly.", "Vzz at other sites: Ag1 −2.89, Ag2 −2.87, Ag3 −2.91, Ag4 −3.44, Ag5 −3.42, Zn +0.40.", "At another element's site that isn't called unsure, a coarser mesh of k-points may change the gradient by up to a quarter, or by 0.04 × 10²¹ V/m² where it is small."]}, "run_times": {"this_property": ["r²SCAN single point with electric field gradients (16 atoms, 726 k-points): 16 s on 16 vCPUs (AMD EPYC).", "r²SCAN single point with electric field gradients (16 atoms, 324 k-points): 30 s on 4 vCPUs (AMD EPYC).", "r²SCAN single point (16 atoms, 768 k-points): 27 s on 16 vCPUs (AMD EPYC).", "Together these used 13 vCPU-minutes."]}}